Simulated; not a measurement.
{"formula": "HfZrO4", "space_group": "Cmmm", "property": "a dopant's or impurity's charge states, levels and formation energy", "of": {"defect": "Cd on Hf's site"}, "series": ["Guests on Hf's site in HfZrO4 (Cmmm)", "Cd on Hf's site in different crystals"], "results": {"r²SCAN": {"method": {"name": "r²SCAN supercell at one k-point, searched from several starting structures in PBEsol, corrected for its size, and set against HSE06's band edges, with the energies of the states that are stable or nearly so from a larger supercell of 144 atoms", "program": "VASP 6.6.1 for the supercells and the alignment of the band edges, and our DFT code for the host's permittivities, gap in HSE06 and competing phases, with our own scripts for the search, the relaxations and the size correction", "known_error": "As it's run here, against 16 measured levels of s and p elements on a site (12 in Si or Ge), this method was 0.09 eV off on average, or 7% of the gap (34% at worst), where guessing mid-gap is 31% off. That passed our mark. It gave no value for 2 more. The tests of the method as it's run here weren't blind: the calculation, and our rules for which values count, were refined after results on those cases had been seen, though nothing was fitted to them. Localised holes have come out as much as 0.8 eV too deep, which for Zn in Ga₂O₃ was 108% of the measured depth. Formation energies were checked only for 8 interstitial 3d metals in Si, and were 0.43 eV (16%) from measured ones on average, and mostly too low.", "formation_energies": "They are VASP's, all lowered by 0.23 eV, which is our DFT code's difference from it on single points at a charge of −2, each with its own elements. That is because VASP's PAW files here are lighter."}, "values": {"host_band_gap_in_HSE06_eV": 5.3, "stable_charges": [0, -1, -2], "further_charges_may_be_stable": true, "transition_levels": [{"charges": "0/-1", "above_valence_band_eV": null, "below_conduction_band_eV": null}, {"charges": "-1/-2", "rests_on": "the carrier's orbital in the distorted cell without it, which avoids self-interaction", "above_valence_band_eV": 0.85, "below_conduction_band_eV": 4.44, "kind": "hole localised at the defect"}], "formation_energy_with_fermi_level_at_valence_band_top_eV": {"0": null, "-1": 4.42, "-2": 5.27}, "formation_energy_with_fermi_level_in_mid_gap_eV": -0.03, "growth_for_these_energies": {"favours_the_defect": "most", "chemical_potentials_from_elements_at_0_K_eV": {"Cd": -1.42, "Hf": -9.21}, "in_equilibrium_with": ["the phases into which the crystal would decompose, in its place", "O₂ gas at 1000 K and 1 bar", "solid CdO from the Materials Project", "solid HfO₂ from the Materials Project"]}, "unpaired_electrons": {"-1": 1, "-2": 0}, "capture_of_a_carrier": {"charge_before": -1, "captures": "electron", "zero_phonon_line_eV": 4.44, "relaxation_energy_eV": 1.36, "mean_phonon_energy_meV": 49, "huang_rhys_factor": 27.4, "classical_barrier_to_nonradiative_capture_eV": 1.76, "emission_peak_if_radiative_eV": 3.09, "emission_width_at_300_K_eV": 0.71}}, "bader_charges": {"method": "Bader's partition of r²SCAN's density in our DFT code, on VASP's structures and spins, in units of e. They are usually much smaller than formal charges.", "by_the_cell's_charge": {"−2": {"guest": 1.37, "atom_that_it_replaces": 2.75, "nearest_neighbours": [{"element": "O", "count": 6, "mean_charge": -1.31, "in_the_perfect_crystal": -1.37}]}}}, "second_code": {"method": "Our DFT code repeated the stable states in r²SCAN as single points on VASP's structures and spins, with its own PAW files and its own energies of the elements. It then searched each for a lower electronic state, with the spin free and the atoms held. The structures, the band edges, any change in a larger supercell and any hydrogen-like estimate are taken from the first calculation, so those aren't checked. For a localised carrier only the closed shell at its structure was repeated, since its energy is taken from that.", "levels_above_valence_band": {"(−1/−2)": {"VASP_eV": 0.85, "dft_eV": 0.86, "difference_as_percent_of_the_gap": 0.1}}, "formation_energy_from_the_elements_in_mid_gap": {"VASP_eV": 8.0, "dft_eV": 7.77, "difference_as_percent": -2.9}, "search_by_charge": {"−2": "It found no state more than 0.05 eV lower."}}}, "HSE06": {"method": {"name": "HSE06 supercell at one k-point, with the atoms relaxed from where r²SCAN left them after a search in PBEsol, and corrected for its size, with r²SCAN's changes of energy in a larger supercell of 144 atoms", "program": "Our DFT code, after the semilocal runs in VASP 6.6.1, with our own scripts for the search, the relaxations and the size correction", "known_error": "As it's run here, against 18 measured levels of s and p elements on a site (13 in Si or Ge), this method was 0.08 eV off on average, or 9% of the gap (36% at worst), and mostly too high, where guessing mid-gap is 32% off. That passed our mark. The tests of the method as it's run here weren't blind: the calculation, and our rules for which values count, were refined after results on those cases had been seen, though nothing was fitted to them. It usually binds a localised hole less deeply than the study in r²SCAN does."}, "values": {"host_band_gap_eV": 5.36, "stable_charges": [2, 1, -2], "transition_levels": [{"charges": "+2/+1", "above_valence_band_eV": 0.57, "below_conduction_band_eV": 4.79}, {"charges": "+1/-2", "above_valence_band_eV": 0.75, "below_conduction_band_eV": 4.61}], "further_charges_may_be_stable": true}}, "DD-RSH-CAM": {"method": {"name": "DD-RSH-CAM supercell at one k-point, with the atoms relaxed from where r²SCAN left them after a search in PBEsol, and corrected for its size, with r²SCAN's changes of energy in a larger supercell of 144 atoms", "program": "Our DFT code, after the semilocal runs in VASP 6.6.1, with our own scripts for the search, the relaxations and the size correction", "known_error": "As it's run here, against 16 measured levels of s and p elements on a site (13 in Si or Ge), this method was 0.10 eV off on average, or 10% of the gap (42% at worst), and mostly too high, where guessing mid-gap is 31% off. That passed our mark. It gave no value for 2 more. The tests of the method as it's run here weren't blind: the calculation, and our rules for which values count, were refined after results on those cases had been seen, though nothing was fitted to them. Localised holes have come out over 1 eV too deep, which for Li in MgO is over 150% of the measured depth."}, "values": {"host_band_gap_eV": 6.52, "stable_charges": [2, 1, -1, -2], "transition_levels": [{"charges": "+2/+1", "above_valence_band_eV": 1.23, "below_conduction_band_eV": 5.29}, {"charges": "+1/-1", "above_valence_band_eV": 1.48, "below_conduction_band_eV": 5.05}, {"charges": "-1/-2", "above_valence_band_eV": 1.68, "below_conduction_band_eV": 4.84}], "further_charges_may_be_stable": true}}}, "agreement": "The functionals r²SCAN, HSE06 and DD-RSH-CAM agree that this defect can turn negative (an acceptor level), but not on whether it can also turn positive (a donor level): in r²SCAN it is stable at a charge of 0, −1 and −2; in HSE06 at +2, +1 and −2; in DD-RSH-CAM at +2, +1, −1 and −2. A level counts here however deep it is, and needn't dope the crystal. In r²SCAN a state at a disputed charge isn't counted, so that difference may not be real. Further charges may be stable in each. Of the levels that can be compared, (−1/−2) differs most: r²SCAN and DD-RSH-CAM put it 16% and 26% of the way up their gaps, and differ by 10% of the gap. Levels that aren't settled in r²SCAN are left out of this comparison, and may differ more. These results aren't independent: the hybrids start from r²SCAN's structures and spins, or from each other's, and try no other charge, and r²SCAN takes HSE06's band edges.", "formation_energy_from_the_elements_in_mid_gap": {"about": "The guest comes from its element at 0 K, and any atom that it replaces returns to its own, so no compound limits their chemical potentials. The Fermi level is in the middle of HSE06's gap, and each method has its own lowest charge there. The elements have r²SCAN's structures and magnetic orders in each method, but for weak moments and moves worth under 0.05 eV, and any change that r²SCAN found in a larger supercell is added in each. Unless it's noted otherwise, the r²SCAN and rev-vdW-DF2 values are VASP's, shifted by our DFT code's difference from it on single points in r²SCAN. The HSE06 value comes from the same code and supercells as its levels, with no dispersion forces. The rev-vdW-DF2 value comes from single points in VASP on r²SCAN's structures and spins, at each charge within 0.5 eV of the lowest in r²SCAN. HSE06's and rev-vdW-DF2's formation energies haven't been checked against measurements. HSE06's value rests on elemental Hf, and a hybrid is poorly suited to a metal with partly filled d bands. The shift of VASP's values is 0.23 eV downwards.", "r²SCAN": {"program": "VASP, shifted towards our DFT code", "charge": -2, "energy_eV": 7.77}, "HSE06": {"program": "our DFT code", "charge": -2, "energy_eV": 7.86, "by_charge_with_fermi_level_at_valence_band_top_eV": {"+2": 10.4, "+1": 10.97, "−2": 13.22}}, "rev-vdW-DF2": {"program": "VASP, shifted towards our DFT code", "charge": -2, "energy_eV": 7.48}, "agreement": {"on_the_sign": "they agree", "spread_eV": 0.38, "spread_as_percent_of_the_mean_size": 5}}, "explaining_quantities": {"about": "These are for the first supercell, and the charges that came out stable, except those whose energy is only an estimate. Each functional relaxes from the last one's structure, and stops once it's predicted to gain under 8 meV more (16 in r²SCAN, after its first step), so distances may be a few hundredths of an Å off its own minimum, or still the last one's. One k-point can split bonds that should be equal, by as much as 6% for a soft centre in a narrow gap, and so a splitting of that size doesn't show a real distortion. A guest's move off its site may be false too. Orbitals are Kohn–Sham ones at the supercell's one k-point, which misses the band edges, and count from that functional's own valence-band top with no correction for the cell's charge, so they aren't transition levels. The nearest atoms needn't all be bonded.", "host_band_edges_on_r²SCAN's_structure_with_the_mean_potentials_aligned": {"r²SCAN": {"valence_band_top_eV": 0.0, "conduction_band_bottom_eV": 4.17}, "HSE06": {"valence_band_top_eV": -0.7, "conduction_band_bottom_eV": 4.59}}, "host_static_permittivity_in_r²SCAN_principal_values": [27.3, 30.3, 32.2], "r²SCAN": {"moments_and_shares": "within VASP's atomic spheres", "nearest_atoms_of_the_replaced_atom_Å": {"O": [2.08, 2.08, 2.09, 2.09, 2.09, 2.09]}, "by_charge": {"-1": {"nearest_atoms_Å": {"O": [2.19, 2.19, 2.26, 2.26, 2.31, 2.36]}, "guest_off_its_site_Å": 0.08, "largest_move_of_a_host_atom_Å": 0.23, "percent_of_the_trapped_carrier_on_the_guest": 1}, "-2": {"no_atom_moved_in_this_functional": true, "nearest_atoms_Å": {"O": [2.19, 2.19, 2.3, 2.3, 2.31, 2.31]}, "guest_off_its_site_Å": 0.01, "largest_move_of_a_host_atom_Å": 0.22, "the_cell's_moment_μB": 0, "highest_filled_orbital": {"eV": -0.09, "percent_on_the_guest": 7}, "lowest_empty_orbital": {"eV": 4.37, "percent_on_the_guest": 0}}}}, "HSE06": {"moments_and_shares": "Hirshfeld's and Voronoi's, in our DFT code", "nearest_atoms_of_the_replaced_atom_Å": {"O": [2.09, 2.09, 2.1, 2.1, 2.1, 2.1]}, "by_charge": {"+2": {"nearest_atoms_Å": {"O": [2.11, 2.15, 2.16, 2.26, 2.49, 2.77]}, "guest_off_its_site_Å": 0.25, "largest_move_of_a_host_atom_Å": 1.59, "the_cell's_moment_μB": 0, "highest_filled_orbital": {"eV": -0.16, "percent_on_the_guest": 2}, "lowest_empty_orbital": {"eV": 4.58, "percent_on_the_guest": 4}}, "+1": {"nearest_atoms_Å": {"O": [2.09, 2.11, 2.15, 2.33, 2.38, 2.53]}, "guest_off_its_site_Å": 0.45, "largest_move_of_a_host_atom_Å": 1.36, "the_cell's_moment_μB": 1, "moment_on_the_guest_μB": 0.03, "highest_filled_orbital": {"eV": -0.14, "percent_on_the_guest": 1}, "lowest_empty_orbital": {"eV": 2.39, "percent_on_the_guest": 3}}, "-2": {"nearest_atoms_Å": {"O": [2.2, 2.2, 2.29, 2.29, 2.3, 2.3]}, "guest_off_its_site_Å": 0.01, "largest_move_of_a_host_atom_Å": 0.2, "the_cell's_moment_μB": 0, "highest_filled_orbital": {"eV": -0.13, "percent_on_the_guest": 3}, "lowest_empty_orbital": {"eV": 5.5, "percent_on_the_guest": 0}}}}, "DD-RSH-CAM": {"moments_and_shares": "Hirshfeld's and Voronoi's, in our DFT code", "nearest_atoms_of_the_replaced_atom_Å": {"O": [2.09, 2.09, 2.09, 2.09, 2.1, 2.1]}, "by_charge": {"+2": {"nearest_atoms_Å": {"O": [2.11, 2.16, 2.17, 2.26, 2.49, 2.76]}, "guest_off_its_site_Å": 0.24, "largest_move_of_a_host_atom_Å": 1.6, "the_cell's_moment_μB": 0, "highest_filled_orbital": {"eV": -0.16, "percent_on_the_guest": 1}, "lowest_empty_orbital": {"eV": 5.98, "percent_on_the_guest": 7}}, "+1": {"nearest_atoms_Å": {"O": [2.09, 2.11, 2.16, 2.35, 2.39, 2.53]}, "guest_off_its_site_Å": 0.46, "largest_move_of_a_host_atom_Å": 1.39, "the_cell's_moment_μB": 1, "moment_on_the_guest_μB": 0.02, "highest_filled_orbital": {"eV": -0.15, "percent_on_the_guest": 0}, "lowest_empty_orbital": {"eV": 4.07, "percent_on_the_guest": 4}}, "-1": {"nearest_atoms_Å": {"O": [2.21, 2.21, 2.23, 2.25, 2.31, 2.38]}, "guest_off_its_site_Å": 0.12, "largest_move_of_a_host_atom_Å": 0.23, "the_cell's_moment_μB": 1, "moment_on_the_guest_μB": 0.01, "highest_filled_orbital": {"eV": -0.16, "percent_on_the_guest": 1}, "lowest_empty_orbital": {"eV": 3.67, "percent_on_the_guest": 1}}, "-2": {"nearest_atoms_Å": {"O": [2.22, 2.22, 2.29, 2.29, 2.3, 2.3]}, "guest_off_its_site_Å": 0.0, "largest_move_of_a_host_atom_Å": 0.2, "the_cell's_moment_μB": 0, "highest_filled_orbital": {"eV": -0.12, "percent_on_the_guest": 2}, "lowest_empty_orbital": {"eV": 6.67, "percent_on_the_guest": 0}}}}}, "structure": {"host": {"relaxed_in": "r²SCAN", "relaxed_by": "our DFT code", "cell": {"a": 6.855, "b": 6.871, "c": 3.238}, "sites": [["Hf", "2a", 0, 0, 0], ["Zr", "2c", 0.5, 0, 0.5], ["O", "4g", 0.3043, 0, 0], ["O", "4j", 0, 0.1935, 0.5]], "starting_structure": "a calculated one from the Materials Project"}, "defect_in_r²SCAN": {"supercell_vectors_Å": [[6.855, -6.871, 0.0], [-6.855, -6.871, 0.0], [0.0, 0.0, -9.715]], "the_16_nearest_atoms_from_the_guest_by_charge_Å": {"-1": [["O", 2.19, 0.09, 0.02], ["O", -2.19, 0.1, 0.02], ["O", 0.0, -1.36, -1.8], ["O", 0.0, -1.34, 1.82], ["O", 0.0, 1.5, -1.76], ["O", 0.0, 1.5, 1.82], ["Hf", 0.0, 0.1, -3.17], ["Hf", 0.0, -0.03, 3.34], ["O", 1.35, -3.36, 0.01], ["O", -1.35, -3.37, 0.01], ["Zr", 0.0, -3.35, -1.61], ["Zr", 0.0, -3.34, 1.64], ["O", -1.34, 3.51, 0.04], ["O", 1.34, 3.51, 0.04], ["Zr", 3.41, 0.09, -1.6], ["Zr", -3.41, 0.09, -1.6]], "-2": [["O", -2.19, -0.01, 0.0], ["O", 2.19, -0.04, 0.0], ["O", 0.01, 1.42, -1.81], ["O", 0.03, 1.42, 1.81], ["O", 0.0, -1.44, -1.81], ["O", 0.0, -1.44, 1.81], ["Hf", 0.0, -0.01, -3.23], ["Hf", 0.01, -0.01, 3.23], ["O", -1.35, 3.43, 0.0], ["O", 1.36, 3.44, 0.0], ["O", 1.36, -3.45, 0.0], ["O", -1.35, -3.46, 0.0], ["Zr", 3.41, -0.02, 1.6], ["Zr", -3.41, -0.01, -1.61], ["Zr", 0.0, 3.41, -1.62], ["Zr", -3.42, -0.01, 1.61]]}}}, "notes": {"on all the methods": ["Charges from +2 to −4 were calculated, in a supercell of 72 atoms whose images lie 9.7 Å apart. There, at one mean-value k-point, away from Γ, VASP relaxed 74 defect structures with PBEsol, and then, with r²SCAN, the best at each charge that the defect held. A relaxation stops, often at its first step in the second functional, once it is predicted to gain under 4 meV more in the first or 8 meV in the second (16 after its first step), and that gain is counted. One that runs out of steps may have up to 50 meV left. The size correction (after Kumagai and Oba) uses a static permittivity of 27 to 32 by axis. Of the structures in PBEsol, 40 began from random distortions, at charges of +2, +1, 0 and −2, and 36 of these came to no usable end. Where PBEsol left other forms near the best there, the lowest few were relaxed in r²SCAN too. Last, five in PBEsol began from the best structure of a nearby charge. That stage found no clearly lower state that is counted.", "Only the nearest neighbours are listed, so longer bonds may be left out.", "Every value leaves out spin–orbit coupling, which in r²SCAN hardly changes the host's gap.", "The host was relaxed with its symmetry kept. On a coarser k-mesh that both codes took, VASP's gap with the supercell's PAW files differs from our DFT code's in HSE06 by −0.014 eV (−0.3%), and in DD-RSH-CAM by −0.007 eV (−0.1%).", "DD-RSH-CAM's share of exact exchange comes from the electronic permittivity in r²SCAN, and wasn't made self-consistent. Fitted to the screening in the random-phase approximation on r²SCAN's bands, its inverse range is 1.44 Å⁻¹.", "The search can still miss a lower structure. In 91 settled defects of a random sample, twelve further random starting structures at each charge that they held lowered the least energy at some Fermi level by over 0.1 eV in 11, in r²SCAN's first supercell. The median of those falls was 0.4 eV (17% of the gap), and the largest 1.9 eV. Counting unstable charges too, 27 of 424 states fell by over 0.1 eV. This record's values include no such further random structures.", "To scale any error here, 0.1 eV is 1.9% of this crystal's gap in HSE06. The tests and other runs of ours that the methods' notes cite mostly used earlier builds of the programs."], "on r²SCAN": ["Aligned by the mean electrostatic potential, HSE06's valence-band top lies 0.70 eV below r²SCAN's, and its conduction-band bottom 0.42 eV above r²SCAN's, whose gap is 4.17 eV with the supercell's settings. Unless it is said below, a deep level stays put while those edges move, so its depth changes by that edge's shift.", "With r²SCAN, VASP also relaxed the states that are stable or nearly so in a larger supercell, of 144 atoms whose images lie 13.7 Å apart, and corrected them likewise. That changed their energies by −0.08 eV at 0, −0.04 eV at −1 with the hole trapped and +0.04 eV at −2. The results include those changes, while the structures and the relaxation that follows a capture are the first cell's. Any other charge takes the change of the nearest one that was repeated without a trapped carrier. Counting from the valence-band top, the first cell alone gave (0/−1) not settled; (−1/−2) at 0.77 eV.", "The level (0/−1) isn't given: a further hole may well be held like the one before it, but this method can't show how deeply. At the level (−1/−2) the hole is localised on a single O (one with 1 Cd, 1 Hf and 1 Zr neighbours). Its energy is taken from the orbital that it empties, in the distorted cell with that orbital filled, since r²SCAN would spread it out, and moves with the valence-band top from r²SCAN to HSE06. It isn't known whether the defect can turn positive.", "At a charge of −2, it has 6 O at 2.19 to 2.31 Å, where Hf had 6 O at 2.09 Å. At a charge of −1 the defect has the localised hole. 78% of its orbital is on one O. The O's bond to Zr, of 2.00 Å, lengthens by 0.19 Å, its bond to Hf, of 2.01 Å, lengthens by 0.14 Å, and its bond to Cd, of 2.30 Å, lengthens by 0.06 Å.", "At a charge of 0 it or the atoms near it can rearrange, but the best such structure that was found misses being stable by 0.05 eV where it comes nearest: it has 6 O at 2.13 to 2.51 Å, where Hf had 6 O at 2.09 Å, and lies 0.4 Å off the site, and one O atom has moved 1.2 Å off its site, and two O have formed a bond of 1.50 Å.", "These energies put the crystal 53 meV per atom above its competing phases of other formulas, so it is taken as level with them, which narrows the chemical potentials' range or fixes them.", "At a charge of −1 the defect can capture an electron from the conduction-band bottom, which frees 4.44 eV. The atoms then move, by 3.3 amu^½ Å in mass-weighted distance, and give 1.36 eV to phonons, so the emission peaks at 3.09 eV. Of that relaxation, 0.40 eV is the correction for the cell's size, mostly for the ions' polarisation beyond it. The motion and its forces are only those within the cell. By the forces that set off that motion, the phonons' mean energy is 49 meV, and so the Huang–Rhys factor is 27. That makes the band 0.61 eV wide at half its height in the cold, and 0.71 eV at 300 K. The two states' parabolas cross 1.8 eV up, which is the classical barrier to capture without light. Any error in HSE06's gap passes into these energies. Stiff modes rule the phonons' mean energy, so the Huang–Rhys factor is a lower bound. The electron is taken from its band's edge, though by this method it first traps itself in this crystal, by 0.37 eV, which would lower the zero-phonon line by as much. In our tests of an earlier version of this method in GaN, emission peaks were 0.15 to 0.9 eV too low, or 4 to 26% of its gap.", "These further numbers aren't settled. A state at a charge of +1 isn't counted, since this method can't put a further, loosely held hole on the same footing as the trapped first one. If it is counted, then by r²SCAN's own states, at +2, +1, 0, −1 and −2, without the trapped one, (+1/−2) lies 0.61 eV above the valence-band top, and the metastable (0/−1) lies 0.73 eV above the valence-band top. A carrier in a wide orbital is counted from its band edge there, and moves with it from r²SCAN to HSE06. The energy of so spread a hole depends on the cell. At its one k-point, the perfect crystal's highest filled level lies 0.14 eV below the valence-band top.", "By this method a hole also traps itself in the perfect crystal, by 0.34 eV, so no more than the rest of its depth binds it to the defect.", "These numbers aren't settled, and are only for information. With the Fermi level at the valence-band top, the formation energy came out at 4.38 eV or less at a charge of 0. A bound isn't a run's energy, but that of the next charge with a weakly bound carrier added.", "O₂ is taken as no richer than at 1000 K and 1 bar, and all else is at 0 K. With the Fermi level less than 2.66 eV below the conduction-band bottom its energy is below zero, so it would form until it had pushed the Fermi level back. No growth is in equilibrium with so unstable a crystal. ", "HSE06 often makes so wide a gap too narrow, by a few tenths of an eV or, in the widest, by over 2 eV, so levels may lie further from one edge or both than is given, and one just inside the true gap may be missed. The edges' error also passes into the formation energies of charged states, and of those with a shallow or localised carrier.", "The chemical potentials rest on energies at 0 K in r²SCAN, by our DFT code, of the elements, the host and any competing phases, each relaxed within its symmetry and searched for lower magnetic states in small cells. Those phases were picked from lists of known and predicted crystals by earlier calculations and learned potentials' estimates, so one may have been missed. Unmeasured cells that seem to be only the host with a little of the guest weren't counted."], "on HSE06": ["Our DFT code then relaxed the perfect cell and six of the defect's structures in HSE06, on the same lattice. The perfect cell's atoms moved by up to 0.01 Å, which gained 0.09 eV, and the defect's structures were given the same moves beforehand. The valence-band top and the gap of 5.36 eV are HSE06's by our DFT code for the crystal's own cell, whose atoms were relaxed likewise, but on a k-mesh and with its symmetry kept. That widened the gap by 0.06 eV.", "At each structure's end our DFT code searched for a lower electronic state, with the net spin free. The atoms were held in that search, so it can miss a state that is lower only once they have moved. For the states that count it found none more than 0.03 eV lower.", "With r²SCAN, VASP also relaxed the states that are stable or nearly so in a larger supercell, of 144 atoms whose images lie 13.7 Å apart, and corrected them likewise. That changed their energies by −0.08 eV at 0, −0.04 eV at −1 and +0.04 eV at −2. HSE06 wasn't run in that cell, and its energies at those charges are given the same changes. Any other charge takes the change of the nearest one that was repeated without a trapped carrier. Where its own hole is spread and not trapped, that state takes the change of the one without it.", "As the Fermi level rises through the gap, the defect's charge goes from +2 to +1, then −2. (+2/+1) lies 0.57 eV above the valence-band top and 4.79 eV below the conduction-band bottom. (+1/−2) lies 0.75 eV above the valence-band top and 4.61 eV below the conduction-band bottom. It takes more than one electron at once (negative U), and there the charge 0 lies 0.34 eV higher and −1 lies 0.12 eV higher.", "Counting from the valence-band top, the study from r²SCAN's energies, in HSE06's gap of 5.30 eV on r²SCAN's structure, has (0/−1) not settled; (−1/−2) at 0.86 eV. That study's energy at a charge of −1 isn't plain r²SCAN's, whose self-interaction tends to spread a carrier. The trapped hole's energy is taken from its orbital, as calculated in the same structure without that carrier.", "At a charge of −2, it has 6 O at 2.20 to 2.30 Å, where Hf had 6 O at 2.10 Å. At a charge of +1, with one unpaired electron and 85% of the atoms' spin on two O, it has 6 O at 2.09 to 2.53 Å, where Hf had 6 O at 2.10 Å, and lies 0.4 Å off the site, and one O atom has moved 1.4 Å off its site, and two O have formed a bond of 1.31 Å. At a charge of +2, it has 5 O at 2.11 to 2.49 Å, where Hf had 6 O at 2.10 Å (of which 1 O is now 2.77 Å away), and lies 0.3 Å off the site, and one O atom has moved 1.6 Å off its site, and two O have formed a bond of 1.38 Å.", "The defect's own relaxation in HSE06 gained 1.30 eV at +2, 0.15 eV at +1, 0.06 eV at 0, 0.01 eV at −1 and 0.01 eV at −2. With self-interaction taken out, the study in r²SCAN traps a hole 0.86 eV from the valence-band top, at a charge of −1. Methods can differ by half an eV or more on such a carrier, even on one structure.", "The following capture's numbers are only for information, and aren't settled, since one of its two states isn't counted as stable. At a charge of +1 the defect can capture an electron from the conduction-band bottom, which frees 4.27 eV. The atoms then move, by 3.3 amu^½ Å in mass-weighted distance, and give 1.64 eV to phonons, so the emission peaks at 2.63 eV. Of that relaxation, 0.36 eV is the correction for the cell's size, mostly for the ions' polarisation beyond it. The motion and its forces are only those within the cell. By the forces that set off that motion, the phonons' mean energy is 93 meV, and so the Huang–Rhys factor is 18. That makes the band 0.92 eV wide at half its height in the cold, and 0.95 eV at 300 K. The two states' parabolas cross 1.1 eV up, which is the classical barrier to capture without light. Any error in HSE06's gap passes into these energies. This capture is at the level (+1/0), 1.09 eV above the valence-band top and 4.27 eV below the conduction-band bottom. That isn't among the levels above, since the state at a charge of 0 misses being stable by 0.34 eV where it comes nearest. In that state, it has 6 O at 2.13 to 2.49 Å, where Hf had 6 O at 2.10 Å, and lies 0.4 Å off the site, and one O atom has moved 1.2 Å off its site, and two O have formed a bond of 1.46 Å.", "HSE06 often makes so wide a gap too narrow, by a few tenths of an eV or, in the widest, by over 2 eV, so levels may lie further from one edge or both than is given, and one just inside the true gap may be missed.", "The search didn't go past a charge of +2, at which two O are bonded to each other. Such a state can often take a further hole, so a higher charge may be stable.", "The search can miss holes that are trapped on separate anions, and the hybrid was given a further start for them only where its notes say so, on one choice of atoms. So a state with several holes may lie lower than any here, by some tenths of an eV or more, which would move or add levels on the valence band's side.", "At a charge of +2, some of the holes are in a bond between the host's own O atoms. In HSE06 the lowest such bond that we found in the perfect crystal, calculated likewise, has its own level (+2/0) 0.17 eV above the valence-band top. To move two of the defect's holes into one far away would cost 1.32 eV at +2 (by that bond's energy in the first supercell). The perfect crystal wasn't tried with several such bonds, which may attract each other, so a level at which a second one forms may still be the host's.", "This Cd has no valence electron left to give once the defect's charge is −2, so at +2 the further holes are on the host's atoms."], "on DD-RSH-CAM": ["Our DFT code then relaxed the perfect cell and six of the defect's structures in DD-RSH-CAM, on the same lattice. The perfect cell's atoms moved by up to 0.02 Å, which gained 0.13 eV, and the defect's structures were given the same moves beforehand. The valence-band top and the gap of 6.52 eV are DD-RSH-CAM's by our DFT code for the crystal's own cell, whose atoms were relaxed likewise, but on a k-mesh and with its symmetry kept. That widened the gap by 0.09 eV. DD-RSH-CAM's share of exact exchange falls from 100% at short range to 22% at long range, which is the inverse of the crystal's electronic permittivity, and is half way between at 0.3 Å. Where a band edge is made of d levels whose shell isn't full, DD-RSH-CAM's gap can be far too wide: by 1 to 3 eV in the monoxides from MnO to NiO (Liu et al., 2020, J. Phys.: Condens. Matter 32, 015502). In our tests it is 0.7 eV too wide in TiO₂, whose shell is empty, and in LiCoO₂, whose cobalt has no moment, it is 6.5 eV where HSE06 gives 4.2.", "At each structure's end our DFT code searched for a lower electronic state, with the net spin free. The atoms were held in that search, so it can miss a state that is lower only once they have moved. For the states that count it found none more than 0.03 eV lower.", "With r²SCAN, VASP also relaxed the states that are stable or nearly so in a larger supercell, of 144 atoms whose images lie 13.7 Å apart, and corrected them likewise. That changed their energies by −0.08 eV at 0, −0.04 eV at −1 and +0.04 eV at −2. DD-RSH-CAM wasn't run in that cell, and its energies at those charges are given the same changes. Any other charge takes the change of the nearest one that was repeated without a trapped carrier. Where its own hole is spread and not trapped, that state takes the change of the one without it.", "As the Fermi level rises through the gap, the defect's charge goes from +2 to +1, then −1, then −2. (+2/+1) lies 1.23 eV above the valence-band top and 5.29 eV below the conduction-band bottom. (+1/−1) lies 1.48 eV above the valence-band top and 5.05 eV below the conduction-band bottom. It takes more than one electron at once (negative U), and there the charge 0 lies 0.46 eV higher. (−1/−2) lies 1.68 eV above the valence-band top and 4.84 eV below the conduction-band bottom.", "Counting from the valence-band top, the study from r²SCAN's energies, in HSE06's gap of 5.3 eV, has (0/−1) not settled; (−1/−2) at 0.86 eV. That puts (−1/−2) 4.44 eV below HSE06's conduction-band bottom. That study's energy at a charge of −1 isn't plain r²SCAN's, whose self-interaction tends to spread a carrier. The trapped hole's energy is taken from its orbital, as calculated in the same structure without that carrier.", "At a charge of −2, it has 6 O at 2.22 to 2.30 Å, where Hf had 6 O at 2.10 Å. At a charge of −1, with one unpaired electron and 88% of the atoms' spin on one O, it has 6 O at 2.21 to 2.38 Å, where Hf had 6 O at 2.10 Å. At a charge of +1, with one unpaired electron and 89% of the atoms' spin on two O, it has 6 O at 2.09 to 2.53 Å, where Hf had 6 O at 2.10 Å, and lies 0.5 Å off the site, and one O atom has moved 1.4 Å off its site, and two O have formed a bond of 1.29 Å. At a charge of +2, it has 5 O at 2.11 to 2.49 Å, where Hf had 6 O at 2.10 Å (of which 1 O is now 2.76 Å away), and one O atom has moved 1.6 Å off its site, and two O have formed a bond of 1.38 Å.", "The defect's own relaxation in DD-RSH-CAM gained 2.08 eV at +2, 0.28 eV at +1, 0.11 eV at 0, 0.03 eV at −1 and 0.01 eV at −2. With self-interaction taken out, the study in r²SCAN traps a hole 0.86 eV from the valence-band top, at a charge of −1. Methods can differ by half an eV or more on such a carrier, even on one structure.", "The following capture's numbers are only for information, and aren't settled, since one of its two states isn't counted as stable. At a charge of +1 the defect can capture an electron from the conduction-band bottom, which frees 4.59 eV. The atoms then move, by 3.2 amu^½ Å in mass-weighted distance, and give 1.82 eV to phonons, so the emission peaks at 2.77 eV. Of that relaxation, 0.38 eV is the correction for the cell's size, mostly for the ions' polarisation beyond it. The motion and its forces are only those within the cell. By the forces that set off that motion, the phonons' mean energy is 98 meV, and so the Huang–Rhys factor is 18. That makes the band 1.00 eV wide at half its height in the cold, and 1.02 eV at 300 K. The two states' parabolas cross 1.1 eV up, which is the classical barrier to capture without light. Any error in DD-RSH-CAM's gap passes into these energies. This capture is at the level (+1/0), 1.94 eV above the valence-band top and 4.59 eV below the conduction-band bottom. That isn't among the levels above, since the state at a charge of 0 misses being stable by 0.46 eV where it comes nearest. In that state, it has 6 O at 2.12 to 2.47 Å, where Hf had 6 O at 2.10 Å, and lies 0.4 Å off the site, and one O atom has moved 1.2 Å off its site, and two O have formed a bond of 1.45 Å.", "The search didn't go past a charge of +2, at which two O are bonded to each other. Such a state can often take a further hole, so a higher charge may be stable.", "The search can miss holes that are trapped on separate anions, and the hybrid was given a further start for them only where its notes say so, on one choice of atoms. So a state with several holes may lie lower than any here, by some tenths of an eV or more, which would move or add levels on the valence band's side.", "At a charge of +2, some of the holes are in a bond between the host's own O atoms. In DD-RSH-CAM the lowest such bond that we found in the perfect crystal, calculated likewise, has its own level (+2/0) 0.93 eV above the valence-band top. To move two of the defect's holes into one far away would cost 1.32 eV at +2 (by that bond's energy in the first supercell). The perfect crystal wasn't tried with several such bonds, which may attract each other, so a level at which a second one forms may still be the host's.", "This Cd has no valence electron left to give once the defect's charge is −2, so at +2 the further holes are on the host's atoms."]}, "run_times": ["HSE06 single point, with a search for lower states, in our DFT code, 2 runs (72 atoms): 240 to 493 s each on 8 vCPUs (AMD EPYC).", "HSE06 relaxation, with a search for lower states, in our DFT code, 7 runs (72 atoms): 308 to 3,346 s each on 8 vCPUs (AMD EPYC, Intel Xeon).", "HSE06 band edges of the host in our DFT code (6 atoms): 9 s on 16 vCPUs (AMD EPYC).", "HSE06 relaxation of the host's own cell in our DFT code (6 atoms): 38 s on 8 vCPUs (Intel Xeon).", "HSE06 band edges of the host in our DFT code (6 atoms): 15 s on 8 vCPUs (AMD EPYC).", "DD-RSH-CAM single point, with a search for lower states, in our DFT code, 2 runs (72 atoms): 454 to 762 s each on 8 vCPUs (AMD EPYC).", "DD-RSH-CAM relaxation, with a search for lower states, in our DFT code, 7 runs (72 atoms): 475 to 13,382 s each on 8 vCPUs (AMD EPYC, Intel Xeon).", "DD-RSH-CAM band edges of the host in our DFT code (6 atoms): 15 s on 16 vCPUs (AMD EPYC).", "DD-RSH-CAM relaxation of the host's own cell in our DFT code (6 atoms): 37 s on 8 vCPUs (AMD EPYC).", "DD-RSH-CAM band edges of the host in our DFT code (6 atoms): 45 s on 8 vCPUs (Intel Xeon).", "HSE06 single point of a reference in our DFT code, 2 runs (2 atoms): 36 to 61 s each on 8 vCPUs (AMD EPYC).", "r²SCAN single point, with a search for lower states, in our DFT code, 3 runs (72 atoms): 51 to 75 s each on 8 vCPUs (AMD EPYC).", "r²SCAN single point of a reference in our DFT code, 2 runs (2 atoms): 3 to 7 s each on 8 vCPUs (AMD EPYC)."]}